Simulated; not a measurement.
{"formula": "Li3AlN2", "space_group": "Ia-3", "property": "point defect", "of": {"defect": "N on Al's site"}, "method": {"name": "HSE06 supercell at one k-point, with the atoms held where r²SCAN left them after a search in PBEsol, and corrected for its size", "program": "VASP 6.6.1, with our DFT code for the band gap and the permittivities, and pydefect 0.10.1 for the correction"}, "notes": ["The remaining notes are on the crystal's structure and ground state.", "The gap in r²SCAN is typically 20 to 30% too narrow, by our tests."], "caution": "Some of these results are doubtful; see the notes after them.", "structure": {"cell": {"a": 9.425}, "sites": [["Li", "48e", 0.1112, 0.1515, 0.3757], ["Al", "16c", 0.1154, 0.1154, 0.1154], ["N", "8a", 0, 0, 0], ["N", "24d", 0.217, 0, 0.25]], "relaxed_in": "r²SCAN", "starting_structure": "a measured one from the Crystallography Open Database"}, "values": {"host_band_gap_eV": 4.15, "stable_charges": null, "transition_levels": [{"charges": "+2/0", "above_valence_band_eV": 0.89, "below_conduction_band_eV": 3.26}, {"charges": "0/-2", "above_valence_band_eV": 2.28, "below_conduction_band_eV": 1.87}, {"charges": "-2/-3", "above_valence_band_eV": 3.45, "below_conduction_band_eV": 0.7}]}, "ground_state": {"method": "r²SCAN", "program": "our DFT code", "energy_above_hull_meV_per_atom": 0, "magnetic_order": "none"}, "notes_on_the_results": {"notes": ["Charges from +2 to −4 were calculated, in a supercell of 96 atoms whose images lie 9.4 Å apart. There, at one mean-value k-point, away from Γ, VASP relaxed 33 defect structures with PBEsol, and then, with r²SCAN, the best at each charge that the defect held. A relaxation stops, often at its first step in the second functional, once it is predicted to gain under 4 meV more in the first or 8 meV in the second, and that gain is counted. One that runs out of steps may have up to 50 meV left. The size correction (after Kumagai and Oba) uses a static permittivity of 9.0.", "VASP then ran HSE06 on seven of the defect's structures and on the perfect cell, with the atoms held. Those are the states that were stable in r²SCAN or might become so, and the hybrid hasn't tested any other charge. The valence-band top is the perfect cell's highest level, moved by r²SCAN's step from its k-point to the true top, and the gap of 4.1 eV is HSE06's by our DFT code.", "The study in r²SCAN has these doubts. A separate search, for the crystal's doping limits, found this defect lower, with a formation energy at the valence-band top of 3.19 eV at a charge of +3. So which charges are stable isn't settled, nor is any level or energy that this undercuts. The hybrid ran only on its structures, so a level beside a charge of +3 isn't settled here either.", "As the Fermi level rises through the gap, the defect's charge seems to go from +2 to 0, then −2, then −3. (+2/0) lies 0.89 eV above the valence-band top and 3.26 eV below the conduction-band bottom. It takes more than one electron at once (negative U), and there the charge +1 lies 0.18 eV higher. (0/−2) lies 2.28 eV above the valence-band top and 1.87 eV below the conduction-band bottom. It takes more than one electron at once (negative U), and there the charge −1 lies 0.13 eV higher. (−2/−3) lies 3.45 eV above the valence-band top and 0.70 eV below the conduction-band bottom.", "Counting from the valence-band top, the study from r²SCAN's energies, in the same gap, has (+2/+1) at 0.74 eV; (+1/0) at 0.98 eV; (0/−2) at 2.28 eV; (−2/−3) at 3.54 eV.", "At a charge of +2, it has 3 N at 1.34 to 1.39 Å, where Al had 4 N at 1.88 to 1.93 Å (of which 1 N is now 2.93 Å away), and lies 0.7 Å off the site. At a charge of 0, it has 2 N at 1.35 Å, where Al had 4 N at 1.88 to 1.93 Å (of which 2 N are now 2.92 to 3.48 Å away), and lies 1.5 Å off the site, and 3 Li atoms have moved 2.1 to 2.5 Å off their sites. At a charge of −2, with two unpaired electrons and 83% of the atoms' spin on two N, it has 1 N at 1.30 Å, where Al had 4 N at 1.88 to 1.93 Å (of which 3 N are now 2.95 to 3.68 Å away), and lies 2.0 Å off the site, and 2 Li atoms have moved 1.9 to 2.5 Å off their sites. At a charge of −3, with one unpaired electron and 79% of the atoms' spin on two N, it has 1 N at 1.39 Å, where Al had 4 N at 1.88 to 1.93 Å (of which 3 N are now 3.11 to 3.85 Å away), and lies 2.1 Å off the site, and one Li atom has moved 2.5 Å towards the defect's site.", "At a charge of +1, HSE06 leaves a force of 1.2 eV/Å, net of any in the perfect cell, on an atom of a localised state that misses being stable by 0.18 eV, so that state might gain up to some tenths of an eV by relaxing.", "Each charge's spin was chosen at a k-point that splits degenerate levels, and in PBEsol unless another came close there, so a higher one may be the true one. At a charge of −2 and −3 it has moved so far that it is really an interstitial beside a vacancy. Only the nearest neighbours are listed, so longer bonds may be left out.", "HSE06 often makes so wide a gap too narrow, by a few tenths of an eV or, in the widest, by over 2 eV, so levels may lie further from one edge or both than is given, and one just inside the true gap may be missed."], "on_the_method": {"known_error": "This sort of defect wasn't checked systematically, but donors' levels deeper than 0.1 eV were 0.3 eV from measured ones on average, and anion vacancies' 0.5 eV."}}, "run_times": {"this_property": ["Our DFT code, r²SCAN single point (48 atoms, 3×3×3 k-mesh): 11 s on 4 vCPUs (Intel Xeon Platinum 8488C).", "Our DFT code, HSE06 single point with band energies (48 atoms, 3×3×3 k-mesh, bands at 2 k-points): 88 s on 16 vCPUs (Intel Xeon).", "Our DFT code, r²SCAN single point with band energies (48 atoms, 4×4×4 k-mesh, bands at 4 k-points): 7 s on 16 vCPUs (Intel Xeon).", "Our DFT code, r²SCAN DFPT Γ-point phonons, permittivity and Born charges with their ground state (48 atoms, 3×3×3 k-mesh, further k-points of its own for the field's response): 2.5 min on 4 vCPUs (Intel Xeon 6975P-C).", "pydefect, finite-size charge corrections, 40 runs: 1 to 3 s each on 4 vCPUs, summing to 80 s.", "Its runs, timed or not, include those on the perfect crystal, and the semilocal search for the defect's structures."]}}